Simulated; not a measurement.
{"formula": "Zr4N3", "space_group": "C2/m", "property": "surface energy and work function", "of": {"face": "(1 0 0)", "termination": "half a plane of N, with 2 Zr at 1.37 Å beneath it as cut"}, "method": {"name": "r²SCAN on a slab", "program": "dft", "known_error": "In our r²SCAN tests, work functions were 0.2 eV too low on average and up to 0.7 (37 faces of 16 crystals), and five elements' mean surface energies within 21% of measurement; compounds' are untested."}, "notes": ["The surface stress is rough: in our test on one face of a metal, it went from 0.8 to 1.9 N/m with the mesh and the thickness.", "The cut leaves half of one plane on each side, and a face that ends in a whole plane can have very different values.", "The cut breaks 32.8 Zr–Zr (3.25 to 3.45 Å) and 16.4 Zr–N (2.28 to 2.30 Å) bonds per nm², for the two new faces together.", "The slab is bare and stoichiometric. A learned potential (PET-OMat) chose its cut and starting positions, from which r²SCAN relaxed it. A reconstruction may have been missed, and no other thickness was tried."], "structure": {"cell": {"a": 10.785, "b": 3.262, "c": 5.615, "beta": 100.8}, "sites": [["Zr", "4i", 0.132, 0, 0.3681], ["Zr", "4i", 0.3735, 0, 0.1187], ["N", "2a", 0, 0, 0], ["N", "4i", 0.249, 0, 0.7534]], "relaxed_in": "r²SCAN", "starting_structure": "a calculated one from the Open Quantum Materials Database", "slab": {"atoms": 42, "thickness_A": 15.9, "surface_cell": {"a": 3.26, "b": 11.23, "gamma": 90.0}}}, "values": {"surface_energy_J_per_m2": 2.46, "work_function_eV": 4.76, "tensile_surface_stress_averaged_over_directions_N_per_m": 0.3, "outer_atoms_move_out_from_slab_middle_A": {"N": -0.25}}, "ground_state": {"method": "r²SCAN", "program": "dft", "energy_above_hull_meV_per_atom": 1, "magnetic_order": "none"}, "notes_on_the_results": {"notes": ["Another cut of this face gives 2.46 J/m², as the mean of its two sides."]}, "run_times": {"this_property": ["The learned potential PET-OMat, first guess at the structure, which DFT may not use (7 atoms): 8 s on 4 vCPUs (Intel Xeon).", "The learned potential PET-OMat, screening and relaxations of candidate slabs, 3 runs (at most 112 atoms): from 31 s (1 face) to 78 s (15 faces) on 16 vCPUs, summing to 2.7 min.", "r²SCAN relaxation in a fixed cell, 2 runs (cell with vacuum, 6 steps): 21 s (21 atoms, 84 k-points) and 22 s (35 atoms, 30 k-points) on 16 vCPUs (AMD EPYC).", "r²SCAN single point, 4 runs: from 54 s (7 atoms, 2,088 k-points) to 2.0 min (21 atoms, 170 k-points, cell with vacuum) on 4 vCPUs (Intel Xeon), summing to 5.7 min.", "r²SCAN relaxation in a fixed cell, 2 runs (cell with vacuum, 6 steps): 36 s (21 atoms, 84 k-points) and 73 s (42 atoms, 48 k-points) on 16 vCPUs (AMD EPYC).", "r²SCAN single point, 4 runs: from 28 s (7 atoms, 2,210 k-points) to 45 s (42 atoms, 85 k-points, cell with vacuum) on 16 vCPUs (AMD EPYC), summing to 2.6 min.", "Together these used 2.5 vCPU-hours.", "These runs were for 4 cuts of its faces together."]}}